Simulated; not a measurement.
{"formula": "GeS2", "space_group": "P2_1/c", "property": "relaxed structure and ground state", "method": {"name": "PBE", "program": "dft", "in_general": "The crystal is relaxed with density functional theory in a plane-wave PAW code, using PBE, a GGA functional, with spin. DFT starts from a learned potential's guess (PET-MAD or PET-OMat) where that lies near the starting structure, and from the starting structure too where the guess goes far. A few collinear magnetic orders are tried wherever a moment survives, and the relaxation keeps the starting symmetry unless such an order lowers it. All this is at 0 K, for perfectly ordered crystals, without zero-point energy, spin–orbit coupling, a Hubbard U or long-range dispersion forces."}, "caution": "Some of these results are doubtful; see the notes after them.", "structure": {"cell": {"a": 6.883, "b": 16.605, "c": 13.477, "beta": 92.44}, "sites": [["Ge", "4e", 0.1734, 0.162, 0.2777], ["Ge", "4e", 0.1495, 0.6843, 0.7785], ["Ge", "4e", 0.3512, 0.1489, 0.7217], ["Ge", "4e", 0.3256, 0.4963, 0.7191], ["S", "4e", 0.0935, 0.1668, 0.616], ["S", "4e", 0.1449, 0.6905, 0.2152], ["S", "4e", 0.1446, 0.5974, 0.651], ["S", "4e", 0.2273, 0.049, 0.3669], ["S", "4e", 0.2706, 0.1165, 0.1298], ["S", "4e", 0.3554, 0.2378, 0.8471], ["S", "4e", 0.3561, 0.0247, 0.788], ["S", "4e", 0.4063, 0.6649, 0.8843]], "relaxed_in": "PBE", "starting_structure": "a measured one from the Crystallography Open Database", "before_relaxation": {"space_group": "P2_1/c", "cell": {"a": 6.72, "b": 16.101, "c": 11.436, "beta": 90.88}, "sites": [["Ge", "4e", 0.157, 0.1531, 0.2787], ["Ge", "4e", 0.1734, 0.6927, 0.7777], ["Ge", "4e", 0.3286, 0.1514, 0.7202], ["Ge", "4e", 0.3396, 0.5026, 0.7057], ["S", "4e", 0.0728, 0.1681, 0.6], ["S", "4e", 0.1687, 0.6773, 0.2141], ["S", "4e", 0.1767, 0.6091, 0.6236], ["S", "4e", 0.221, 0.037, 0.3774], ["S", "4e", 0.2708, 0.1126, 0.1067], ["S", "4e", 0.3274, 0.2436, 0.8631], ["S", "4e", 0.3339, 0.0255, 0.7989], ["S", "4e", 0.4211, 0.6684, 0.902]]}}, "values": {"volume_Å3_per_atom": 32.06, "density_g_per_cm3": 2.36, "formation_energy_eV_per_atom": -0.341, "band_gap_eV": 2.23, "least_direct_gap_eV": 2.23, "magnetic_order": "none"}, "measured": ["Measured at an unlisted temperature: a = 6.720 Å, b = 16.101 Å, c = 11.436 Å and β = 90.88° (Dittmar and Schäfer, Acta Crystallographica B 31, 2060, 1975; COD 2106673). The relaxed volume is 24.4% larger. In the measured cell, the relaxed fractional coordinates put the farthest atom 0.43 Å from its measured place."], "notes_on_the_results": {"notes": ["Relaxed GeS₂: space group P2_1/c, 48 atoms in the primitive cell, 32.06 Å³ per atom, 2.36 g/cm³", "Neighbours: Ge1, Ge2, Ge3 and Ge4 have 4 S at 2.24 to 2.26 Å [GeS₄ tetrahedron, angles 98 to 116°]. S1, S2, S3, S4, S5, S6, S7 and S8 have 2 Ge at 2.24 to 2.26 Å (82 to 102° apart). The shortest Ge–Ge distance is 2.95 Å.", "The strongest bonds, judged by their lengths, form layers, and the shortest contact between those is S–S at 4.03 Å.", "DFT ends in this structure both from the starting structure and from a learned potential's guess.", "Formation energy: −0.341 eV per atom, from Ge (space group Fd-3m) and orthorhombic S₈ (space group Fddd).", "Magnetism: no moments survive from a start with parallel spins.", "Band gap (PBE): 2.23 eV, direct, at Γ. The valence bands are as high at the zone-boundary point k = (0, 0, 0.5), to within 0.01 eV. Here k is in the reciprocal axes of the conventional cell."], "on_the_method": {"caveats": ["Its layers, chains or molecules are all but unbound in this functional, so its volume probably depends on where the relaxation stopped."]}}, "run_times": {"this_calculation": ["The learned potential PET-MAD, first guess at the structure, which DFT may not use (48 atoms): 14 s on 4 vCPUs (Intel Xeon).", "PBE single point, 2 runs (48 atoms, 8 k-points, spin-polarised): 13 s each on 16 vCPUs (AMD EPYC).", "PBE relaxation, 6 runs (48 atoms): from 9 s (6 k-points, 2 steps) to 63 s (6 k-points, 11 steps) on 16 vCPUs, summing to 3.0 min.", "PBE single point with band energies, 2 runs (48 atoms, 8 k-points): 19 s (bands at 10 k-points) and 36 s (bands at 28 k-points) on 16 vCPUs (Intel Xeon).", "Together these used 71 vCPU-minutes."]}}